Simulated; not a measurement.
{"formula": "Li2SO4·H2O", "space_group": "P2_1", "property": "relaxed structure and ground state", "method": {"name": "r²SCAN", "program": "VASP 6.6.1", "in_general": "The crystal is relaxed with density functional theory in VASP, a plane-wave PAW code, using r²SCAN, a meta-GGA functional, with spin. DFT starts from a learned potential's guess (PET-MAD or PET-OMat) where that lies near the starting structure, and from the starting structure too where the guess goes far. A few collinear magnetic orders are tried wherever a moment survives, and the relaxation keeps the starting symmetry unless such an order lowers it. All this is at 0 K, for perfectly ordered crystals, without zero-point energy, spin–orbit coupling, a Hubbard U or long-range dispersion forces. VASP gives the energies, forces and stresses, and our own optimiser moves the atoms and the cell, with the stress corrected for the finite cutoff."}, "structure": {"cell": {"a": 5.457, "b": 4.821, "c": 8.138, "beta": 106.98}, "sites": [["Li", "2a", 0.0586, 0, 0.3948], ["Li", "2a", 0.1959, 0.5098, 0.0065], ["H", "2a", 0.4722, 0.891, 0.3153], ["H", "2a", 0.4932, 0.634, 0.5488], ["S", "2a", 0.2089, 0.0123, 0.7919], ["O", "2a", 0.0654, 0.1235, 0.6212], ["O", "2a", 0.1022, 0.1333, 0.9237], ["O", "2a", 0.1765, 0.7071, 0.7901], ["O", "2a", 0.414, 0.9635, 0.4089], ["O", "2a", 0.4806, 0.087, 0.829]], "relaxed_in": "r²SCAN", "starting_structure": "a measured one from the Crystallography Open Database", "before_relaxation": {"space_group": "P2_1", "cell": {"a": 5.454, "b": 4.857, "c": 8.173, "beta": 107.37}, "sites": [["Li", "2a", 0.0609, 0, 0.3943], ["Li", "2a", 0.1967, 0.5103, 0.0062], ["H", "2a", 0.4673, 0.9042, 0.3082], ["H", "2a", 0.4955, 0.643, 0.5634], ["S", "2a", 0.2076, 0.0134, 0.7922], ["O", "2a", 0.0662, 0.1273, 0.6217], ["O", "2a", 0.1003, 0.1364, 0.9217], ["O", "2a", 0.169, 0.7148, 0.7896], ["O", "2a", 0.4127, 0.9854, 0.397], ["O", "2a", 0.478, 0.0844, 0.8297]]}}, "values": {"volume_Å3_per_atom": 10.24, "density_g_per_cm3": 2.07, "formation_energy_eV_per_atom": -1.746, "cohesive_energy_eV_per_atom": 4.22, "band_gap_eV": 6.47, "least_direct_gap_eV": 6.47, "magnetic_order": "none"}, "measured": ["Measured at an unlisted temperature: a = 5.454 Å, b = 4.857 Å, c = 8.173 Å and β = 107.37° (Smith et al., The Journal of Chemical Physics, 1968; COD 1008190). The relaxed volume is 0.9% smaller. In the measured cell, the relaxed fractional coordinates put every atom within 0.13 Å of its measured place."], "notes_on_the_results": {"notes": ["Relaxed Li₂SO₄·H₂O: space group P2_1, 20 atoms in the primitive cell, 10.24 Å³ per atom, 2.07 g/cm³", "Neighbours: Li1 and Li2 have 4 O at 1.92 to 1.98 Å [LiO₄ tetrahedron, angles 102 to 121°]. H1 and H2 have 1 O at 0.97 Å, and face 1 O at 1.93 to 1.94 Å (O–H···O 151 to 155°). S has 4 O (1 at 1.47 and 3 at 1.48 Å). O1, O2 and O3 have 1 S at 1.48 Å and 2 Li at 1.93 to 1.98 Å. O4 has 2 H at 0.97 Å (109° apart) and 1 Li at 1.92 Å. O5 has 1 S at 1.47 Å and 1 Li at 1.92 Å. The shortest Li–Li distance is 3.13 Å.", "Formation energy: −1.746 eV per atom, from bcc Li (space group Im-3m), H₂ molecules, orthorhombic S₈ (space group Fddd) and O₂ molecules.", "Magnetism: no moments survive from a start with parallel spins.", "Band gap (r²SCAN): 6.47 eV, direct, at Γ."]}, "run_times": {"this_calculation": ["VASP, r²SCAN single point (20 atoms, 24 k-points, spin-polarised, light settings): 4.2 min on 4 vCPUs (AMD EPYC).", "VASP, r²SCAN single point (20 atoms, 90 k-points): 4.3 min on 16 vCPUs (AMD EPYC).", "The learned potential PET-OMat, finite-difference Hessian to precondition DFT's relaxation (20 atoms): 18 s on 4 vCPUs (AMD EPYC).", "VASP, r²SCAN relaxation (20 atoms, 24 k-points, 5 steps): 4.7 min on 16 vCPUs (Intel Xeon).", "VASP, r²SCAN single point with band energies (20 atoms, 48 k-points, bands at 117 k-points): 5.3 min on 16 vCPUs (Intel Xeon).", "Together these used 4.1 vCPU-hours."]}}